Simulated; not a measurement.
{"formula": "NbGe2", "space_group": "I4/mmm", "property": "orbital make-up of the electronic states", "method": {"name": "r²SCAN, with Löwdin's projections of the states", "program": "our DFT code", "known_error": "In our tests on 61 crystals, our DFT code and VASP agreed within 0.05 eV on a centre and 1 point on a share nine times in ten, but another choice of orbitals often changes a share by 10 to 60% of itself, and typically moves a centre by 0.1 eV, or by 0.3 for an early metal's d and 0.7 for a metal's p."}, "notes": ["Our DFT code projects the states on free atoms' orbitals, made orthogonal by Löwdin's method, and our own script averages over energy, so counts and shares are approximate.", "A shell's centre is the mean energy of the middle 80% of its filled states, over all its element's atoms, and its marks are the means around their 10% and 90% points. Its count includes its share of the bonds, so a formally empty shell has one too.", "Energies are from the Fermi level, and states are counted down to −17 eV. A shell may have gaps between its marks, so its centre is a mean and needn't be a level. Weight in a distant band can pull a mark far out, and the centre too.", "Densities of states are of both spins, and are converged to about 5%, except beside narrow peaks and in dips. Those at the Fermi level are averaged over about 0.1 eV, so beside a steep edge they take in its tail.", "The rest of the states lies in shells that aren't named, such as most elements' outer s, or in no orbital, as between the atoms. Most metals' empty p shells aren't projected on, so their neighbours' counts and shares take in part of that weight."], "values": {"filled_shells": {"Nb 4d": {"electrons_per_atom": 4.4, "centre_eV": -2.04, "lower_mark_eV": -6.9, "upper_mark_eV": -0.6}, "Ge 4s": {"electrons_per_atom": 1.3, "centre_eV": -8.14, "lower_mark_eV": -11.3, "upper_mark_eV": -2.7}, "Ge 4p": {"electrons_per_atom": 2.6, "centre_eV": -3.28, "lower_mark_eV": -8.7, "upper_mark_eV": -0.8}}, "states_at_the_fermi_level_per_eV_per_atom": 0.29, "mean_states_per_eV_per_atom_in_ranges_from_the_fermi_level": {"−1.5 to 0 eV": 0.89, "−0.3 to 0 eV": 0.32, "0 to 0.3 eV": 0.27, "0 to 1.5 eV": 0.3}, "shares_at_the_fermi_level_percent": {"Nb 4d": 66, "Ge 4p": 28, "Ge 4s": 4, "the rest": 2}, "states_at_the_fermi_level_per_eV_per_atom_of_its_element": {"Nb 4d": 0.57, "Ge 4s": 0.019, "Ge 4p": 0.12}}, "structure": {"cell": {"a": 3.387, "c": 8.507}, "sites": [["Nb", "2a", 0, 0, 0], ["Ge", "4e", 0, 0, 0.3363]], "relaxed_in": "r²SCAN", "starting_structure": "a calculated one from the Alexandria database"}, "ground_state": {"method": "r²SCAN", "program": "our DFT code", "energy_above_hull_meV_per_atom": 85, "magnetic_order": "none"}, "notes_on_the_results": {"notes": ["Within 1.5 eV of the Fermi level the density of states, per eV and atom and averaged over about 0.1 eV, is highest (1.80) at −1.00 eV. It stays above half of that from −1.58 to −0.73 eV, which reaches beyond those 1.5 eV. Within 1.5 eV of the Fermi level it is lowest (0.25) at +0.35 eV.", "The remaining notes are on the crystal's structure and ground state.", "The crystal lies 85 meV per atom above another structure of this formula, one from the Materials Project in space group P6_222."]}, "run_times": {"this_property": ["Our DFT code, r²SCAN single point with density of states (3 atoms, 11×11×11 k-mesh, 21×21×21 k-mesh for the density of states): 20 s on 4 vCPUs (AMD EPYC)."]}}